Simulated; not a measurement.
{"formula": "V4WS8", "space_group": "P6_3/mmc", "property": "relaxed structure and formation energy", "method": {"name": "r²SCAN", "program": "dft", "known_error": "On magnetic metals in our tests, it missed measured formation enthalpies by 0.08 eV per atom and volumes by 2% on average. Its competing phases and elements may have used any of our builds. Put on one zero, their energies agreed within 0.13 meV per atom in nine of ten, but about one magnetic run in fifty ended in another state."}, "notes": ["A learned potential took the relaxation's first steps, and DFT finished it. No distortion of lower symmetry was looked for, except any that an order of spins or orbitals brings, so the crystal may be unstable against one.", "The values with spin–orbit coupling rest on a further run, with no atom moved and the spins started along c. All the others leave it out.", "The hull is built from a list of measured and predicted phases of these elements, in the same method. Most of those were relaxed by a learned potential and then loosely by DFT, which in a few left the potential's cell as it was.", "In our tests the cohesive energies of 22 transition metals missed by 0.4 eV per atom on average, and a compound carries its elements' errors in proportion.", "A label such as V1 counts that element's sites, in the structure's order.", "The formation energy is relative to bcc V, bcc W and orthorhombic S₈.", "Our list of phases has no other structure of this formula, so none was compared.", "The magnetic orders were compared without spin–orbit coupling, which is strong on W, and can change which is lowest.", "r²SCAN can give a metal moments that are too large, or that the real one lacks, and can choose the wrong order."], "caution": "Some of these results are doubtful; see the notes after them.", "values": {"formation_energy_eV_per_atom": -0.997, "energy_above_hull_meV_per_atom": 164, "cohesive_energy_eV_per_atom": 4.87, "band_gap_eV": 0.0, "states_at_fermi_level_per_eV_per_atom": 0.07, "unenhanced_sommerfeld_coefficient_mJ_per_K2_per_mol_of_atoms": 0.16, "density_g_per_cm3": 4.99, "volume_Å3_per_atom": 16.5, "magnetic_order": "ferrimagnetic", "kind_of_order_is_decided_in_this_method": false, "net_moment_μB_per_formula_unit": 2.0, "formation_energy_with_spin_orbit_eV_per_atom": -0.992, "band_gap_with_spin_orbit_eV": 0.0, "states_at_fermi_level_with_spin_orbit_per_eV_per_atom": 0.1, "dimensions_of_bonding": 3, "is_polar": false, "nearest_neighbours_Å": {"V–S": 2.32, "W–S": 2.41}, "neighbours": {"W": "6 S at 2.41 Å and 2 V at 2.99 Å [WS₆ octahedron, angles 84 to 96°]", "V1": "6 S at 2.36 Å, 2 W at 2.99 Å and 6 V at 3.22 Å [VS₆ trigonal prism]", "V2": "6 S (2 at 2.32 and 4 at 2.40 Å) and 4 V (2 at 3.06 and 2 at 3.22 Å) [VS₆ trigonal prism]", "S1": "3 V at 2.32 Å", "S2": "3 V (1 at 2.36 and 2 at 2.40 Å) and 1 W at 2.41 Å"}, "lowest_mixture_of_other_formulas": [{"formula": "V5S8", "space_group": "C2/m", "share_of_atoms": 0.5, "formation_energy_eV_per_atom": -1.2, "structure_is_from": "the Materials Project"}, {"formula": "V3S4", "space_group": "C2/m", "share_of_atoms": 0.269, "formation_energy_eV_per_atom": -1.304, "structure_is_from": "the Materials Project"}, {"formula": "WS2", "space_group": "P6_3/mmc", "share_of_atoms": 0.231, "formation_energy_eV_per_atom": -0.907, "structure_is_from": "the Materials Project"}], "energy_above_that_mixture_meV_per_atom": 164}, "structure": {"cell": {"a": 6.439, "c": 11.948}, "sites": [["W", "2a", 0, 0, 0], ["V", "2b", 0, 0, 0.25], ["V", "6h", 0.4916, 0.9832, 0.25], ["S", "4f", "1/3", "2/3", 0.124], ["S", "12k", 0.167, 0.334, 0.6284]], "relaxed_in": "r²SCAN", "before_relaxation": {"source": "a guess, made by putting other elements into a known structure and scaling its cell", "space_group": "P6_3/mmc", "cell": {"a": 6.471, "c": 11.703}, "sites": [["W", "2a", 0, 0, 0], ["V", "2b", 0, 0, 0.25], ["V", "6h", 0.4936, 0.9872, 0.25], ["S", "4f", "1/3", "2/3", 0.1179], ["S", "12k", 0.166, 0.332, 0.6206]]}}, "notes_on_the_results": {"notes": ["The states at the Fermi level are averaged over about 0.1 eV. Its bands overlap so little that this average may be what gives it most of them, so they and the Sommerfeld coefficient are only rough.", "Through its 6 S, W shares faces with 2 V, and corners with 12 V. Through its 6 S, V1 shares faces with 2 W, and edges with 6 V. Through its 6 S, V2 shares edges with 6 V, and corners with 4 W.", "The magnetic order is undecided, since the lowest states are too close to rank with confidence.", "In its magnetic order, a distortion shifts atoms by up to 0.01 Å, which is averaged out in the structure that is given.", "It has no gap, as the valence and conduction bands overlap, by at least 0.10 eV.", "With spin–orbit coupling it has no gap, as the valence and conduction bands, of both spins together, overlap by at least 0.08 eV. Without it there is none, as they overlap by at least 0.10 eV. The two overlaps come from different k-points, so a change in them needn't all be the coupling's.", "Its bands, in r²SCAN, touch or overlap only slightly, and that functional can close a real gap."]}, "run_times": {"relaxation_and_ground_state": ["The learned potential PET-OMat, first guess at the structure, which DFT may not use (26 atoms): 9 s on 4 vCPUs (AMD EPYC).", "r²SCAN single point, 2 runs (26 atoms): 15 s (144 k-points, light settings) and 25 s (32 k-points, spin-polarised) on 4 vCPUs (AMD EPYC).", "r²SCAN single point, 82 runs (spin-polarised): from 12 s to 2.9 min (both of those: 26 atoms, 144 k-points, light settings) on 16 vCPUs, summing to 70 min.", "r²SCAN relaxation, 7 runs (26 atoms, 144 k-points, spin-polarised): from 31 s (6 steps) to 5.1 min (7 steps) on 16 vCPUs, summing to 17 min.", "r²SCAN single point with band energies, 3 runs (26 atoms, 240 k-points, spin-polarised): from 83 s (bands at 33 k-points) to 2.0 min (bands at 109 k-points) on 16 vCPUs (AMD EPYC), summing to 4.9 min.", "r²SCAN single point with density of states (26 atoms, 75 k-points, 600-point k-mesh for the density of states, spin-polarised): 79 s on 16 vCPUs (AMD EPYC).", "r²SCAN+SOC single point with density of states (26 atoms, 75 k-points, 600-point k-mesh for the density of states): 3.5 min on 16 vCPUs (AMD EPYC).", "r²SCAN+SOC single point with band energies (26 atoms, 75 k-points, bands at 15 k-points): 87 s on 16 vCPUs (AMD EPYC).", "Together these used 26 vCPU-hours."]}}